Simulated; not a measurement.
{"material": "amorphous Al₀.₆B₀.₄O₁.₅ on Si", "family": "amorphous insulators on silicon, germanium and other cubic channels", "design": {"channel": "Si", "host": "Al", "guest": "B", "share": 0.4, "nitrogen": 0}, "what": "one cell of amorphous Al₀.₆B₀.₄O₁.₅", "formula": "Al30B20O75", "method": "Quenched from the melt with the learned potential PET-MAD, which also gave the vibrations, and relaxed with its cell in r²SCAN (our DFT code). The gap with vibrations is from one snapshot, so its difference from the gap at rest is noisy. A gap is at Γ. It passes over one filled level for every 20 anions, and up to as many empty ones that are spread over fewer than ten atoms. The optical permittivity is from r²SCAN in VASP.", "check_against_measurements": {"summary": "This method failed its check, against internal photoemission from one group on 12 channels and photoemission from seven groups on silicon. Between channels, a change in the insulator's conduction edge over the channel's valence edge was 0.68 eV off (root mean square), where 0.5 was allowed and predicting no change gives 0.70. A change of insulator was 0.69 eV off for electrons, against 0.64, and 0.87 for holes, against 0.92. Without silica, both were about twice as far off as predicting no change. Against internal photoemission, the conduction edges of insulators other than silica lay 0.5 eV too low on silicon, on average, and 0.5 eV too high on germanium. Barriers for holes were 0.7 eV too high on average, and Al₂O₃'s and HfO₂'s on silicon 0.9 to 2.3 eV too high. Nine of the alloy channels weren't compared, SiGe among them. The channel's gap, which the barrier for electrons subtracts, is unchecked, as are the density, the permittivity and the bonds.", "properties": {}}, "caveats": ["By our own rule, a cell is partly crystallised if its cations' strongest Bragg peak is over half a perfect crystal's. Glassy ones have 0.15 to 0.4 of it, and some lie between.", "The hybrid's gaps of these glasses can miss those of real films by about 2 eV either way. Silica's is 9.9 eV against a measured 8.9 (Afanas'ev and Stesmans, 2000)."], "quench_ps": 14.1, "partly_crystallised": false, "density_g_cm3": 2.432, "optical_permittivity_zz": 2.386, "gap_ev": {"r2scan": 4.753, "hse06": 5.858, "dielectric_dependent_pbe0": 8.317, "dielectric_dependent_pbe0_with_vibrations": 8.104}, "cations": {"Al": {"anions_around": 4.267, "median_bond_angstrom": 1.794}, "B": {"anions_around": 3.0, "median_bond_angstrom": 1.37}}, "largest_force_left_ev_angstrom": 0.051, "structure_from_learned_potential": {"lattice_angstrom": [[11.491, 0.0, 0.0], [0.0, 11.491, 0.0], [0.0, 0.0, 11.491]], "sites_fractional": [["B", 0.627, 0.5872, 0.142], ["O", 0.2093, 0.7351, 0.8057], ["O", 0.0037, 0.2072, 0.863], ["O", 0.9968, 0.0103, 0.9357], ["O", 0.3167, 0.5749, 0.3474], ["O", 0.7215, 0.3971, 0.349], ["O", 0.2717, 0.0626, 0.1089], ["B", 0.9402, 0.6597, 0.9889], ["O", 0.3494, 0.1314, 0.3488], ["O", 0.11, 0.711, 0.2979], ["O", 0.2967, 0.4812, 0.7331], ["O", 0.6938, 0.8989, 0.2241], ["O", 0.4143, 0.6693, 0.9685], ["O", 0.9756, 0.3919, 0.9467], ["Al", 0.3274, 0.182, 0.025], ["O", 0.2147, 0.8757, 0.5066], ["Al", 0.4406, 0.9532, 0.9298], ["Al", 0.6955, 0.1805, 0.0066], ["B", 0.8704, 0.4516, 0.9467], ["B", 0.436, 0.5556, 0.3841], ["O", 0.5535, 0.6735, 0.1741], ["B", 0.2214, 0.8555, 0.8202], ["B", 0.0072, 0.3251, 0.8528], ["Al", 0.2199, 0.5794, 0.8142], ["B", 0.0486, 0.6131, 0.3599], ["B", 0.5248, 0.9217, 0.5018], ["Al", 0.1206, 0.0365, 0.1513], ["O", 0.3049, 0.6495, 0.1296], ["O", 0.3559, 0.7563, 0.5978], ["Al", 0.3314, 0.9908, 0.2471], ["Al", 0.9276, 0.1404, 0.9867], ["Al", 0.0492, 0.0547, 0.7963], ["O", 0.1158, 0.9032, 0.782], ["O", 0.0122, 0.9941, 0.4872], ["B", 0.633, 0.8527, 0.8253], ["B", 0.9201, 0.208, 0.4432], ["Al", 0.2192, 0.4562, 0.3946], ["O", 0.6067, 0.0772, 0.0599], ["O", 0.2488, 0.3117, 0.3717], ["O", 0.9732, 0.6788, 0.098], ["B", 0.5259, 0.2689, 0.1507], ["O", 0.4164, 0.2672, 0.1108], ["Al", 0.5484, 0.6238, 0.9083], ["O", 0.7886, 0.1154, 0.8957], ["B", 0.8026, 0.8756, 0.1873], ["O", 0.4846, 0.0107, 0.2561], ["Al", 0.0496, 0.7492, 0.7691], ["O", 0.8644, 0.3966, 0.1979], ["O", 0.9688, 0.2176, 0.3362], ["O", 0.5876, 0.2446, 0.8816], ["B", 0.7694, 0.4424, 0.25], ["Al", 0.94, 0.9243, 0.5912], ["O", 0.7559, 0.6818, 0.5831], ["Al", 0.434, 0.7518, 0.126], ["Al", 0.149, 0.9936, 0.4396], ["O", 0.2414, 0.5488, 0.959], ["O", 0.5736, 0.8317, 0.5665], ["O", 0.5535, 0.2412, 0.2671], ["O", 0.554, 0.9375, 0.8341], ["Al", 0.7199, 0.8184, 0.6157], ["O", 0.548, 0.2306, 0.4828], ["O", 0.5524, 0.4832, 0.8384], ["Al", 0.9622, 0.8799, 0.0014], ["Al", 0.8984, 0.6464, 0.5628], ["O", 0.4296, 0.1091, 0.9251], ["O", 0.5258, 0.5917, 0.6741], ["O", 0.4705, 0.4449, 0.3774], ["O", 0.6251, 0.7414, 0.8594], ["Al", 0.7248, 0.068, 0.5171], ["Al", 0.1183, 0.2153, 0.5894], ["O", 0.442, 0.1977, 0.7398], ["O", 0.8739, 0.5715, 0.9481], ["O", 0.4939, 0.6457, 0.4279], ["O", 0.9707, 0.7531, 0.9073], ["O", 0.7145, 0.5426, 0.2048], ["B", 0.4913, 0.1836, 0.8525], ["O", 0.1596, 0.1268, 0.7134], ["O", 0.2424, 0.3071, 0.6401], ["Al", 0.7737, 0.0463, 0.7633], ["O", 0.3077, 0.9118, 0.8702], ["B", 0.3155, 0.6142, 0.016], ["O", 0.7313, 0.8879, 0.7586], ["O", 0.2189, 0.4862, 0.5423], ["B", 0.0084, 0.4929, 0.7154], ["O", 0.6794, 0.124, 0.6598], ["O", 0.3414, 0.8259, 0.2413], ["O", 0.7917, 0.9326, 0.5463], ["B", 0.3239, 0.8476, 0.5328], ["O", 0.7726, 0.391, 0.926], ["Al", 0.9201, 0.2528, 0.1992], ["O", 0.9671, 0.7757, 0.6408], ["O", 0.4792, 0.8829, 0.0606], ["Al", 0.504, 0.124, 0.3628], ["O", 0.8289, 0.8862, 0.0687], ["O", 0.0703, 0.5844, 0.7686], ["Al", 0.5837, 0.965, 0.15], ["O", 0.5876, 0.0155, 0.4601], ["O", 0.5778, 0.3874, 0.6546], ["O", 0.2555, 0.2455, 0.9094], ["O", 0.8257, 0.1932, 0.0906], ["O", 0.0311, 0.1563, 0.1156], ["O", 0.6087, 0.5428, 0.0274], ["O", 0.1971, 0.1404, 0.4778], ["O", 0.9213, 0.0217, 0.713], ["Al", 0.2605, 0.6974, 0.2693], ["Al", 0.0074, 0.7821, 0.2057], ["O", 0.177, 0.9929, 0.2902], ["Al", 0.4897, 0.6914, 0.5693], ["Al", 0.6248, 0.4006, 0.9536], ["O", 0.8862, 0.8428, 0.265], ["Al", 0.5678, 0.2381, 0.6383], ["O", 0.092, 0.5085, 0.3365], ["O", 0.9809, 0.239, 0.5422], ["O", 0.9314, 0.5172, 0.6353], ["B", 0.2546, 0.4297, 0.6362], ["O", 0.4093, 0.9233, 0.4826], ["O", 0.0707, 0.8919, 0.1133], ["B", 0.5521, 0.4846, 0.7143], ["B", 0.2652, 0.2009, 0.397], ["Al", 0.2775, 0.2187, 0.7653], ["O", 0.807, 0.1685, 0.4512], ["O", 0.9613, 0.6464, 0.4264], ["Al", 0.5856, 0.3485, 0.3816], ["O", 0.0368, 0.3785, 0.7494], ["O", 0.6175, 0.3122, 0.0836]]}, "structure_after_r2scan": {"lattice_angstrom": [[11.6, 0.041, -0.164], [0.041, 11.214, 0.043], [-0.164, 0.043, 11.685]], "sites_fractional": [["B", 0.6222, 0.5865, 0.1442], ["O", 0.2079, 0.7316, 0.8063], ["O", 0.9988, 0.2044, 0.8655], ["O", 0.9986, 0.0068, 0.9363], ["O", 0.3297, 0.5821, 0.34], ["O", 0.7328, 0.3907, 0.3436], ["O", 0.2684, 0.0649, 0.1071], ["B", 0.937, 0.6585, 0.9845], ["O", 0.3509, 0.131, 0.3507], ["O", 0.1104, 0.702, 0.2957], ["O", 0.2979, 0.477, 0.7451], ["O", 0.6934, 0.8923, 0.2136], ["O", 0.4061, 0.6645, 0.9722], ["O", 0.9704, 0.395, 0.9403], ["Al", 0.3254, 0.1845, 0.0224], ["O", 0.2146, 0.8629, 0.482], ["Al", 0.4411, 0.9539, 0.9274], ["Al", 0.6929, 0.1747, 0.0033], ["B", 0.8637, 0.4516, 0.9427], ["B", 0.4508, 0.5631, 0.3751], ["O", 0.543, 0.6672, 0.179], ["B", 0.2209, 0.8546, 0.8198], ["B", 0.0028, 0.3243, 0.8517], ["Al", 0.2153, 0.5728, 0.82], ["B", 0.0599, 0.6228, 0.3844], ["B", 0.5205, 0.9216, 0.504], ["Al", 0.1199, 0.0368, 0.1479], ["O", 0.295, 0.6548, 0.127], ["O", 0.3523, 0.7539, 0.5942], ["Al", 0.3297, 0.9958, 0.2466], ["Al", 0.9234, 0.1367, 0.9863], ["Al", 0.0455, 0.0569, 0.7983], ["O", 0.115, 0.9044, 0.7825], ["O", 0.0167, 0.9936, 0.4956], ["B", 0.6286, 0.8549, 0.8259], ["B", 0.917, 0.2072, 0.4397], ["Al", 0.252, 0.4626, 0.4095], ["O", 0.6025, 0.0731, 0.0559], ["O", 0.2506, 0.314, 0.3775], ["O", 0.9708, 0.6765, 0.0928], ["B", 0.527, 0.2672, 0.1491], ["O", 0.4169, 0.2652, 0.1107], ["Al", 0.5398, 0.6259, 0.9126], ["O", 0.7859, 0.1106, 0.8955], ["B", 0.8024, 0.8739, 0.1804], ["O", 0.4836, 0.0114, 0.2526], ["Al", 0.0481, 0.7485, 0.7704], ["O", 0.8679, 0.399, 0.1928], ["O", 0.9574, 0.2065, 0.3315], ["O", 0.5859, 0.2429, 0.882], ["B", 0.774, 0.442, 0.2464], ["Al", 0.9365, 0.9282, 0.5933], ["O", 0.757, 0.6788, 0.5812], ["Al", 0.427, 0.7512, 0.1259], ["Al", 0.1444, 0.9911, 0.4326], ["O", 0.2322, 0.5442, 0.9638], ["O", 0.5693, 0.8324, 0.5722], ["O", 0.5571, 0.239, 0.2649], ["O", 0.552, 0.9442, 0.8329], ["Al", 0.7166, 0.8159, 0.6172], ["O", 0.5527, 0.2353, 0.4806], ["O", 0.5466, 0.4832, 0.8431], ["Al", 0.964, 0.8759, 0.0038], ["Al", 0.8986, 0.6489, 0.5602], ["O", 0.4243, 0.1127, 0.9221], ["O", 0.5281, 0.5986, 0.6829], ["O", 0.487, 0.4519, 0.3569], ["O", 0.6183, 0.7439, 0.8668], ["Al", 0.7188, 0.0723, 0.5196], ["Al", 0.1189, 0.2141, 0.5844], ["O", 0.4381, 0.2017, 0.739], ["O", 0.8645, 0.5741, 0.9444], ["O", 0.5033, 0.6499, 0.4323], ["O", 0.9723, 0.7516, 0.9056], ["O", 0.7132, 0.5442, 0.2058], ["B", 0.4883, 0.1856, 0.8506], ["O", 0.1533, 0.1299, 0.7142], ["O", 0.238, 0.3115, 0.6393], ["Al", 0.7712, 0.045, 0.7632], ["O", 0.3091, 0.9106, 0.8674], ["B", 0.3069, 0.6127, 0.0181], ["O", 0.7254, 0.8851, 0.7587], ["O", 0.3153, 0.4815, 0.5441], ["B", 0.0075, 0.489, 0.7115], ["O", 0.6752, 0.1247, 0.66], ["O", 0.3398, 0.8302, 0.2388], ["O", 0.7879, 0.9338, 0.5506], ["B", 0.3214, 0.8433, 0.5231], ["O", 0.7673, 0.3882, 0.9261], ["Al", 0.9172, 0.249, 0.1951], ["O", 0.9646, 0.7769, 0.6438], ["O", 0.4744, 0.8811, 0.0583], ["Al", 0.5043, 0.1242, 0.36], ["O", 0.8315, 0.8889, 0.0655], ["O", 0.0683, 0.5807, 0.7678], ["Al", 0.5789, 0.9626, 0.1487], ["O", 0.5841, 0.0145, 0.4598], ["O", 0.5768, 0.3903, 0.6612], ["O", 0.2503, 0.2498, 0.9079], ["O", 0.8225, 0.1895, 0.0873], ["O", 0.0274, 0.1575, 0.1138], ["O", 0.6064, 0.5454, 0.0298], ["O", 0.2008, 0.1367, 0.4786], ["O", 0.9169, 0.0236, 0.7147], ["Al", 0.2592, 0.7015, 0.2666], ["Al", 0.0047, 0.7744, 0.2052], ["O", 0.1753, 0.0013, 0.2873], ["Al", 0.4854, 0.6887, 0.5715], ["Al", 0.6228, 0.4008, 0.9565], ["O", 0.8858, 0.8396, 0.2596], ["Al", 0.5639, 0.2405, 0.637], ["O", 0.115, 0.5207, 0.4049], ["O", 0.9849, 0.2447, 0.5315], ["O", 0.9363, 0.5143, 0.6261], ["B", 0.2847, 0.4286, 0.6399], ["O", 0.4059, 0.9245, 0.4819], ["O", 0.071, 0.8872, 0.117], ["B", 0.551, 0.4875, 0.7216], ["B", 0.2675, 0.1997, 0.4005], ["Al", 0.2712, 0.2221, 0.7665], ["O", 0.8057, 0.1691, 0.457], ["O", 0.9641, 0.6642, 0.4293], ["Al", 0.5965, 0.3484, 0.3748], ["O", 0.0322, 0.3726, 0.7485], ["O", 0.6156, 0.3103, 0.0831]]}, "run_times": ["r²SCAN and HSE06 on the channel's crystal in our DFT code (8 atoms): 26 s on 16 vCPUs (Intel Xeon).", "melt, quench and vibrations of the glass with PET-MAD, 6 runs (125 atoms): 1,230 to 2,895 s each on 4 vCPUs (AMD EPYC, Intel Xeon).", "r²SCAN relaxation of the glass in our DFT code, 6 runs (125 atoms): 151 to 278 s each on 16 vCPUs (AMD EPYC).", "levels of the glass in our DFT code, once with HSE06 and twice with dielectric-dependent PBE0, 6 runs (125 atoms): 172 to 465 s each on 16 vCPUs (AMD EPYC, Intel Xeon).", "melt and quench of the insulator on the channel with PET-MAD, 10 runs (244 atoms): 619 to 1,450 s each on 16 vCPUs (AMD EPYC, Intel Xeon).", "r²SCAN relaxation of the stack in our DFT code, 10 runs (244 atoms): 80 to 220 s each on 16 vCPUs (AMD EPYC, Intel Xeon)."]}